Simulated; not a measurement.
{"subject": "A step of wet etching: the Ge–H bond of Ge(SiH₃)₂(OH)–H, attacked in water by water, with 3 further water molecules", "context": "The cluster is a free molecule that stands for one site of SiGe, with no lattice to hold it. The etchant is met in rinses and every aqueous bath. Clusters and etchants are crossed systematically, so this needn't be a workable etch, and one step's rate isn't a film's etch rate.", "cluster_smiles": "[OH][Ge:1]([SiH3])([SiH3])[H:2]", "etchant_smiles": "[OH2:3]", "numbered_atoms": "1 is the centre, 2 leaves it, and 3 or an atom like it attacks. Protons on N, O, S and halogens are free to move, so the names are of the starting forms.", "total_charge": 0, "method": {"search": "A learned potential (OrbMol-v2), with a correction for the solvent that we fitted to DFT, searched at random for the complexes, intermediates and saddles, with protons passing directly or by way of the other molecules. It kept only paths on which the named etchant breaks the named bond, though a water may bind the centre too, and which leave the cluster's other bonds whole. So an attack by another of the molecules, on another bond or on a capping group may be faster. Most of that search ran on a quicker network that we taught to copy the potential, which then refined the lowest. All structures are closed shells, so no path by way of radicals, or of the solid's own electrons and holes, was searched.", "structures_and_vibrations": "B3LYP-D4 in PySCF, in a C-PCM continuum of water with SMD's radii (but at least 2 Å for metals), then converged the lowest candidates, followed each saddle downhill to both its ends by relaxations in short steps, and gave the vibrations, by differences of its forces. Its basis is def2-SVP on H to F, and def2-TZVP on heavier atoms without the main groups' f functions, with diffuse functions on N, chalcogens and halogens. Every structure, vibration and energy here is from DFT or beyond. ", "energies": "Final energies are single points by PySCF, in the def2-TZVPD basis with density fitting, in SMD's continuum of water at 25 °C, with SMD18's radii for Br and I and at least 2 Å for each metal. Elements past Kr have def2's scalar-relativistic core potentials, and there is no other relativity, no spin–orbit coupling and no counterpoise correction. The second continuum is C-PCM, with 1.2 times the van der Waals radii (1.32 Å for H, and at least 2.4 Å for metals) and no surface tensions. The values in a vacuum are on the same structures. There most ions with two or more negative charges don't bind their last electrons, which only the basis holds in. CCSD(T) is a composite estimate of its basis limit in a vacuum, with ωB97M-V's solvation energy added: Hartree–Fock in quadruple zeta, MP2's correlation extrapolated from triple and quadruple zeta (both by PySCF), and Psi4's DLPNO-CCSD(T) less its local MP2 in triple zeta, with its normal cut-offs, but for a tight one on pairs and looser ones on triples. The bases are jun-cc-pV(n+d)Z for H, B to F and Al to Cl, cc-pwCVnZ for the d block, and aug-cc-pwCVnZ less its highest diffuse shell for the heavier p block, with core potentials from Cu on. The d block's outer cores and the heavier p block's d shells are correlated, and other cores are frozen. On 14 small reactions of ours, the local approximation was 0.014 eV (0.6% of their mean size) from canonical CCSD(T) on average, and at most 0.04 eV (3%), and bound every complex a little too weakly.", "charges_and_bond_orders": "Charges, Wiberg's bond orders (both in intrinsic atomic orbitals) and frontier levels are ωB97M-V's in SMD. Atoms are numbered by their lines in that point's own structure, and angles are in degrees.", "free_energies": "A free energy adds to each method's energy the zero-point and thermal terms of a rigid rotor and harmonic oscillator, with Grimme's free-rotor entropy for soft modes, at 1 mol/L. Each state is the lowest arrangement that was found for it, with no symmetry number or entropy of conformers, so values are for one bond. Changes of conformer and of hydrogen bonds, the moves of protons away from an intermediate's centre or within the reactants' and products' complexes, and a metal's uptake of water are all taken to be fast.", "barriers_and_rates": "The barrier is the largest rise in free energy along the path, from the separate reactants, their complex, or any intermediate that is reached before that rise's top. B3LYP-D4, with estimated thermal terms, judges which minima off the path are so reached. But where such a minimum seemed deep enough to raise the barrier, and its way in lay within about 30 kJ/mol of that top, ωB97M-V at 25 °C settles it for all methods. Every method's barrier is along the path that is lowest by ωB97M-V, which needn't be its own lowest. Rates are Eyring's, with no tunnelling or recrossing. The continuum is that of pure water at 25 °C at every temperature, which is a rough stand-in for a hot or concentrated bath, and its own entropy is counted in the energy. Bringing molecules together costs a gas's entropy here, so a barrier from the separate reactants probably grows too fast with temperature, by roughly 15 kJ/mol in 100 K, and these rates give no reliable activation energy."}, "known_errors": "These calculations missed their check against measurements, in every method. On 31 measured rates of molecules in water, ωB97M-V's barriers are 13 kJ/mol (17%) off on average, which is over a hundredfold in rate. It orders 49 of 53 clearly different pairs of molecules' rates rightly, but its differences are about as far off as the measured ones are large. Against 19 etch rates of Si, Ge and their compounds, each taken as one site's barrier, it's 27 kJ/mol (30%) off, and orders only 16 of 21 clear pairs rightly, so it doesn't predict selectivities. Its 22 activation energies are 30 kJ/mol (51%) too low on average. No molecule tested an oxidation, fluoride's attack on Si, or any bond of Si or Ge but Si–O, and nothing tested HfO₂, ZrO₂, a low-k film or any III–V compound but AlN. For bonds of Ge, ωB97M-V rightly makes SiGe slower than Si in TMAH, but with a barrier 40 kJ/mol (46%) too high. That of Ge in H₂O₂ is 57 (83%) too high, which wrongly makes it slower than Si there, though it really etches far faster. In our own tests, three new searches in place of the one, with an earlier and less thorough way of following them up, moved 102 barriers by 4 kJ/mol (6%) on average, 13 of them by over 10, and by at most 26. Converging and vibrating the structures again in a triple-zeta basis on every atom moved 21 smaller cases' barriers by 1.2 kJ/mol (1.4%) on average, and by at most 4. The forces leave out the grid's response. Adding it, on a finer grid, moved 34 structures' free energies by 0.3 kJ/mol on average (0.4% of a typical barrier), and by at most 3.", "separate_reactants": {"about": "The zero of every level is the cluster alone at 1 mol/L, and the etchant together with its waters at 13.8 mol/L, which is pure water's 55.3 shared among such clusters, each in the continuum.", "cluster": {"centre": "Ge2", "centre's_charge": 0.5, "centre's_neighbours": [{"atoms": "Ge2–H6", "group": "H, which leaves", "length_ang": 1.542, "bond_order": 0.95, "charge": -0.08}, {"atoms": "Ge2–O1", "group": "OH", "length_ang": 1.845, "bond_order": 0.73, "charge": -0.89, "hydrogen_bonds_accepted": 0, "angle_from_the_leaving_atom": 101}, {"atoms": "Ge2–Si3", "group": "SiH₃", "length_ang": 2.402, "bond_order": 0.96, "charge": 0.42, "angle_from_the_leaving_atom": 112}, {"atoms": "Ge2–Si4", "group": "SiH₃", "length_ang": 2.402, "bond_order": 0.96, "charge": 0.42, "angle_from_the_leaving_atom": 112}], "highest_filled_eV": -9.269, "lowest_empty_eV": 0.856}, "etchant_with_its_waters": {"molecules": "4 H₂O", "highest_filled_eV": -11.552}}, "mechanism": "direct: no adduct of the new group was found to lie on the path", "lowest_path_found": [{"point": "the reactants' complex", "molecules": "GeSi₂H₈O + 4 H₂O", "free_energy_at_25_C_kJ_per_mol": {"ωB97M-V": 15.0, "PBE0-D3(BJ)": 9.9, "r²SCAN-D4": 11.0, "LC-ωPBE-D3(BJ)": 13.5, "ωB97M-V in C-PCM": 15.8}, "energy_without_thermal_terms_by_ωB97M-V_kJ_per_mol": -31.5, "centre": "Ge2", "centre's_charge": 0.49, "centre's_neighbours": [{"atoms": "Ge2–H5", "group": "H, which leaves", "length_ang": 1.543, "bond_order": 0.95, "charge": -0.08}, {"atoms": "Ge2–O1", "group": "OH", "length_ang": 1.841, "bond_order": 0.73, "charge": -0.85, "hydrogen_bonds_accepted": 1, "angle_from_the_leaving_atom": 102}, {"atoms": "Ge2–Si3", "group": "SiH₃", "length_ang": 2.402, "bond_order": 0.96, "charge": 0.41, "angle_from_the_leaving_atom": 111}, {"atoms": "Ge2–Si4", "group": "SiH₃", "length_ang": 2.401, "bond_order": 0.97, "charge": 0.42, "angle_from_the_leaving_atom": 112}]}, {"point": "saddle 1", "what": "Between the two ends of its descents, Ge2–O7 forms, Ge2–H5 breaks, H20 moves from O7 to O9 and H23 moves from O9 to H5.", "unstable_mode_per_cm": "1355i", "that_mode_mostly_changes": ["H5–H23", "O9–H23"], "free_energy_at_25_C_kJ_per_mol": {"ωB97M-V": 165.7, "PBE0-D3(BJ)": 151.3, "r²SCAN-D4": 138.5, "LC-ωPBE-D3(BJ)": 165.8, "ωB97M-V in C-PCM": 166.6}, "energy_without_thermal_terms_by_ωB97M-V_kJ_per_mol": 132.4, "centre": "Ge2", "centre's_charge": 0.74, "centre's_neighbours": [{"atoms": "Ge2–H5", "group": "H₂, which leaves", "length_ang": 2.192, "bond_order": 0.21, "charge": -0.34}, {"atoms": "Ge2–O1", "group": "OH", "length_ang": 1.876, "bond_order": 0.65, "charge": -0.85, "hydrogen_bonds_accepted": 1, "angle_from_the_leaving_atom": 175}, {"atoms": "Ge2–Si3", "group": "SiH₃", "length_ang": 2.387, "bond_order": 0.95, "charge": 0.46, "angle_from_the_leaving_atom": 76}, {"atoms": "Ge2–Si4", "group": "SiH₃", "length_ang": 2.386, "bond_order": 0.95, "charge": 0.45, "angle_from_the_leaving_atom": 77}, {"atoms": "Ge2–O7", "group": "OH₂", "length_ang": 1.923, "bond_order": 0.58, "charge": -0.71, "hydrogen_bonds_accepted": 0, "angle_from_the_leaving_atom": 82}], "other_changing_bonds": [{"atoms": "H5–H23", "length_ang": 1.048, "bond_order": 0.43}, {"atoms": "O7–H20", "length_ang": 1.085, "bond_order": 0.56}, {"atoms": "O9–H20", "length_ang": 1.385, "bond_order": 0.28}, {"atoms": "O9–H23", "length_ang": 1.202, "bond_order": 0.44}]}, {"point": "the products' complex", "molecules": "GeSi₂H₈O₂ + H₂ + 3 H₂O", "free_energy_at_25_C_kJ_per_mol": {"ωB97M-V": 3.8, "PBE0-D3(BJ)": 10.1, "r²SCAN-D4": 1.4, "LC-ωPBE-D3(BJ)": 5.7, "ωB97M-V in C-PCM": 7.3}, "energy_without_thermal_terms_by_ωB97M-V_kJ_per_mol": -21.1, "centre": "Ge2", "centre's_charge": 0.83, "centre's_neighbours": [{"atoms": "Ge2–H5", "group": "H₂, which leaves", "length_ang": 3.635, "bond_order": 0, "charge": 0.01}, {"atoms": "Ge2–O1", "group": "OH", "length_ang": 1.843, "bond_order": 0.72, "charge": -0.84, "hydrogen_bonds_accepted": 1}, {"atoms": "Ge2–Si3", "group": "SiH₃", "length_ang": 2.404, "bond_order": 0.95, "charge": 0.43}, {"atoms": "Ge2–Si4", "group": "SiH₃", "length_ang": 2.406, "bond_order": 0.94, "charge": 0.41}, {"atoms": "Ge2–O7", "group": "OH", "length_ang": 1.825, "bond_order": 0.75, "charge": -0.86, "hydrogen_bonds_accepted": 1}], "imaginary_modes_counted_as_real_per_cm": ["28i"]}], "barrier": {"at_25_C_kJ_per_mol": {"ωB97M-V": 165.7, "PBE0-D3(BJ)": 151.3, "r²SCAN-D4": 138.5, "LC-ωPBE-D3(BJ)": 165.8, "ωB97M-V in C-PCM": 166.6}, "range_over_the_methods_kJ_per_mol": 28.1, "that_range_as_percent_of_ωB97M-V's_barrier": 17, "by_ωB97M-V_it_runs": "from the separate reactants to saddle 1", "its_parts_by_ωB97M-V_kJ_per_mol": {"energy_in_a_vacuum": 123.7, "the_continuum": 8.6, "zero_point_energy": -13.8, "thermal_enthalpy": -2.4, "minus_T_times_entropy": 49.5}, "the_same_rise_by_the_structures'_B3LYP-D4_kJ_per_mol": 159.0}, "rates": [{"celsius": 25, "barrier_by_ωB97M-V_kJ_per_mol": 165.7, "log10_of_the_rate_per_second_in_pure_water": {"ωB97M-V": -16.2, "PBE0-D3(BJ)": -13.7, "r²SCAN-D4": -11.5, "LC-ωPBE-D3(BJ)": -16.3, "ωB97M-V in C-PCM": -16.4}}, {"celsius": 80, "barrier_by_ωB97M-V_kJ_per_mol": 175.2, "log10_of_the_rate_per_second_in_pure_water": {"ωB97M-V": -13.0, "PBE0-D3(BJ)": -10.9, "r²SCAN-D4": -9.0, "LC-ωPBE-D3(BJ)": -13.1, "ωB97M-V in C-PCM": -13.2}}, {"celsius": 160, "barrier_by_ωB97M-V_kJ_per_mol": 189.0, "log10_of_the_rate_per_second_in_pure_water": {"ωB97M-V": -9.8, "PBE0-D3(BJ)": -8.1, "r²SCAN-D4": -6.6, "LC-ωPBE-D3(BJ)": -9.8, "ωB97M-V in C-PCM": -9.9}}], "net_reaction": {"about": "That bond's reaction with the neutral reagent, between separate molecules in the continuum with no explicit water, each at 1 mol/L but for water, which is pure. Against eight measured equilibria, ωB97M-V's net reactions are 28 kJ/mol (109%) too favourable for the four in which HF replaces a borate's OH, and 6 (47%) off on average for the rest.", "smiles": "O + [OH][GeH]([SiH3])[SiH3] >> [H][H] + [OH][Ge]([OH])([SiH3])[SiH3]", "free_energy_at_25_C_kJ_per_mol": {"ωB97M-V": -15.3, "PBE0-D3(BJ)": -8.3, "r²SCAN-D4": -20.0, "LC-ωPBE-D3(BJ)": -10.8, "CCSD(T)": -12.3, "ωB97M-V in C-PCM": -20.6}, "energy_without_thermal_terms_by_ωB97M-V_kJ_per_mol": -2.1}, "other_saddles_or_held_points": {"about": "These are the structures' own B3LYP-D4 energies, with no thermal terms, above the reactants' complex. None is on the paths above.", "list": [{"between": ["the reactants' complex", "a side reaction's product"], "is_a_saddle": true, "energy_kJ_per_mol": 99.5, "changing_bonds_ang": ["O–Ge 2.07", "O–H 1.55", "Ge–O 2.11", "O–H 1.06", "O–H 1.09", "O–H 1.39", "O–H 1.04", "O–H 1.45", "O–H 1.03", "O–H 1.50"]}, {"between": ["the products' complex", "an adduct"], "is_a_saddle": true, "energy_kJ_per_mol": 153.5, "changing_bonds_ang": ["Ge–H 1.82", "H–H 1.24", "O–H 1.07"]}, {"between": ["the products' complex", "an intermediate with the bond broken and nothing in its place"], "is_a_saddle": false, "energy_kJ_per_mol": 169.3, "changing_bonds_ang": ["Ge–O 3.86"]}]}, "starts_in_the_search": 8241, "series": ["Ge–H, with OH or SiH₃ on the centre, in which what changes is the number of SiH₃ groups on the centre", "M(OH)–H with two M′H₃ groups, in which what changes is the elements M and M′", "Ge(SiH₃)₂(OH)–H with each etchant"], "structures_ang": {"the separate cluster": ["O -0.062 -1.923 1.148", "Ge 0.509 -0.267 0.570", "Si -1.205 1.333 1.089", "Si 1.058 -0.444 -1.761", "H -0.868 -2.200 0.685", "H 1.766 -0.060 1.440", "H -2.443 0.994 0.341", "H -0.759 2.695 0.695", "H -1.500 1.316 2.546", "H -0.163 -0.792 -2.533", "H 1.589 0.853 -2.253", "H 2.079 -1.503 -1.968"], "the reactants' complex": ["O 0.548 -1.644 -0.048", "Ge -1.176 -1.421 -0.653", "Si -2.120 0.516 0.410", "Si -1.091 -1.303 -3.049", "H -1.866 -2.712 -0.164", "O 2.185 0.221 -1.182", "O 0.975 1.510 2.724", "O 0.850 -1.207 2.590", "O 1.487 2.458 0.217", "H 1.156 -0.981 -0.467", "H -3.566 0.599 0.074", "H -1.970 0.426 1.884", "H -1.446 1.747 -0.074", "H -0.289 -0.121 -3.459", "H -2.467 -1.170 -3.594", "H -0.461 -2.530 -3.604", "H 1.932 0.360 -2.107", "H 1.934 1.061 -0.717", "H 0.107 1.797 3.045", "H 0.923 0.519 2.697", "H 0.761 -1.414 1.620", "H 1.681 -1.623 2.864", "H 0.645 2.784 -0.135", "H 1.268 2.127 1.127"], "saddle 1": ["O 1.066 -0.336 -1.719", "Ge -0.191 -0.743 -0.388", "Si -0.193 -3.110 -0.080", "Si -2.009 0.685 -0.980", "H -1.610 -1.048 1.256", "O 1.477 2.295 -2.131", "O 0.864 0.030 1.021", "O 1.338 2.549 0.557", "O -0.515 -0.244 3.032", "H 1.891 -0.840 -1.637", "H -1.589 -3.575 -0.265", "H 0.697 -3.795 -1.054", "H 0.268 -3.400 1.300", "H -3.232 -0.151 -1.054", "H -2.152 1.706 0.085", "H -1.785 1.359 -2.286", "H 0.705 2.635 -2.608", "H 1.331 1.313 -2.065", "H 1.085 1.011 0.860", "H 0.368 -0.050 1.983", "H 2.199 2.851 0.887", "H 1.408 2.576 -0.435", "H -1.192 -0.713 2.156", "H -0.229 -1.006 3.561"], "the products' complex": ["O 0.370 -0.254 2.240", "Ge -0.216 -0.534 0.516", "Si -1.183 -2.729 0.353", "Si -1.406 1.504 0.048", "H -3.009 -0.821 -1.793", "O 0.715 -1.239 -3.135", "O 1.296 -0.619 -0.503", "O 2.476 1.848 -0.342", "O 2.011 1.938 2.357", "H 0.771 -1.043 2.639", "H -1.059 -3.221 -1.039", "H -0.451 -3.631 1.278", "H -2.611 -2.660 0.745", "H -2.841 1.328 0.380", "H -0.831 2.594 0.875", "H -1.259 1.831 -1.390", "H -0.236 -1.075 -3.217", "H -2.356 -0.831 -2.184", "H 1.754 0.261 -0.518", "H 0.921 -1.014 -2.196", "H 2.312 1.992 0.624", "H 1.956 2.531 -0.793", "H 1.406 1.156 2.396", "H 1.473 2.686 2.657"]}, "run_times": ["search by a learned potential (OrbMol-v2) plus a model of solvation (24 atoms): 578 s on 32 vCPUs (AMD EPYC).", "convergence of saddles, with the descents to their ends, by B3LYP-D4 in C-PCM water, in PySCF, 5 runs (24 atoms): 617 to 1,644 s each on 8 vCPUs (AMD EPYC).", "relaxation of the lowest candidates by B3LYP-D4 in C-PCM water, in PySCF, 2 runs (24 atoms): 239 to 391 s each on 8 vCPUs (AMD EPYC, Intel Xeon).", "vibrations by B3LYP-D4 in C-PCM water, in PySCF, 4 runs (13 to 24 atoms): 110 to 647 s each on 16 vCPUs (Intel Xeon).", "def2-TZVPD single points in PySCF, in four functionals in SMD water, and in ωB97M-V also in C-PCM and a vacuum, 10 runs (2 to 24 atoms): 5 to 649 s each on 4 vCPUs (AMD EPYC, Intel Xeon).", "search by a learned potential (OrbMol-v2) plus a model of solvation, 3 runs (12 to 13 atoms): 15 to 287 s each on 16 vCPUs (AMD EPYC).", "relaxation of the lowest candidates by B3LYP-D4 in C-PCM water, in PySCF, 5 runs (2 to 13 atoms): 12 to 133 s each on 4 vCPUs (AMD EPYC).", "vibrations by B3LYP-D4 in C-PCM water, in PySCF, 4 runs (2 to 12 atoms): 4 to 249 s each on 4 vCPUs (AMD EPYC, Intel Xeon).", "search by a learned potential (OrbMol-v2) plus a model of solvation, 2 runs (2 to 3 atoms): 10 to 13 s each on 4 vCPUs (AMD EPYC)."]}